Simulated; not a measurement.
{"formula": "Ni2RhGe", "space_group": "P2_1", "property": "orbital make-up of the electronic states", "method": {"name": "r²SCAN, with Löwdin's projections of the states", "program": "our DFT code", "known_error": "In our tests on 61 crystals, our DFT code and VASP agreed within 0.05 eV on a centre and 1 point on a share nine times in ten, but another choice of orbitals often changes a share by 10 to 60% of itself, and typically moves a centre by 0.1 eV, or by 0.3 for an early metal's d and 0.7 for a metal's p."}, "notes": ["Our DFT code projects the states on free atoms' orbitals, made orthogonal by Löwdin's method, and our own script averages over energy, so counts and shares are approximate.", "A shell's centre is the mean energy of the middle 80% of its filled states, over all its element's atoms, and its marks are the means around their 10% and 90% points. Its count includes its share of the bonds, so a formally empty shell has one too.", "Energies are from the Fermi level, and states are counted down to −12 eV, or −17 for Ge 4s and Ge 4p. A shell may have gaps between its marks, so its centre is a mean and needn't be a level. Weight in a distant band can pull a mark far out, and the centre too.", "Densities of states are of both spins, and are converged to about 5%, except beside narrow peaks and in dips. Those at the Fermi level are averaged over about 0.1 eV, so beside a steep edge they take in its tail.", "The rest of the states lies in shells that aren't named, such as most elements' outer s, or in no orbital, as between the atoms. Most metals' empty p shells aren't projected on, so their neighbours' counts and shares take in part of that weight."], "caution": "The crystal's structure or ground state is in some doubt; see the notes after the results.", "structure": {"cell": {"a": 4.282, "b": 5.35, "c": 4.291, "beta": 100.34}, "sites": [["Ni", "2a", 0.2112, 0, 0.2105], ["Ni", "2a", 0.2809, 0.7489, 0.7181], ["Rh", "2a", 0.2824, 0.2517, 0.715], ["Ge", "2a", 0.2221, 0.5004, 0.2201]], "relaxed_in": "r²SCAN", "starting_structure": "a calculated one from the Alexandria database"}, "values": {"filled_shells": {"Ni 3d": {"electrons_per_atom": 8.9, "centre_eV": -1.89, "lower_mark_eV": -3.9, "upper_mark_eV": -0.5}, "Rh 4d": {"electrons_per_atom": 8.4, "centre_eV": -3.06, "lower_mark_eV": -5.5, "upper_mark_eV": -0.7}, "Ge 4s": {"electrons_per_atom": 1.4, "centre_eV": -10.04, "lower_mark_eV": -11.3, "upper_mark_eV": -4.8}, "Ge 4p": {"electrons_per_atom": 3.0, "centre_eV": -4.74, "lower_mark_eV": -6.7, "upper_mark_eV": -1.7}}, "states_at_the_fermi_level_per_eV_per_atom": 0.83, "mean_states_per_eV_per_atom_in_ranges_from_the_fermi_level": {"−1.5 to 0 eV": 1.64, "−0.3 to 0 eV": 1.07, "0 to 0.3 eV": 0.68, "0 to 1.5 eV": 0.47}, "shares_at_the_fermi_level_percent": {"Ni 3d": 65, "Rh 4d": 24, "Ge 4p": 6, "Ge 4s": 1, "the rest": 4}, "states_at_the_fermi_level_per_eV_per_atom_of_its_element": {"Ni 3d": 1.09, "Rh 4d": 0.81, "Ge 4s": 0.025, "Ge 4p": 0.19}}, "ground_state": {"method": "r²SCAN", "program": "our DFT code", "energy_above_hull_meV_per_atom": 71, "magnetic_order": "antiferromagnetic"}, "notes_on_the_results": {"notes": ["Within 1.5 eV of the Fermi level the density of states, per eV and atom and averaged over about 0.1 eV, is highest (2.58) at −1.15 eV. It stays above half of that from −2.98 to −0.48 eV, which reaches beyond those 1.5 eV. Within 1.5 eV of the Fermi level it is lowest (0.37) at the upper end of that range.", "The remaining notes are on the crystal's structure and ground state.", "The crystal's structure is within 0.1 Å of space group C222_1.", "The crystal's relaxation began in space group I-4m2 with 4 atoms in the primitive cell, and didn't keep that symmetry.", "DFT often gives a metal weak moments that the real one lacks, so this one's may not be real.", "Against the structure on which the magnetic orders were first compared, the lowest one's relaxation strains the crystal by up to 1.3% and shifts atoms by up to 0.22 Å."]}, "run_times": {"this_property": ["Our DFT code, r²SCAN single point with density of states (16 atoms, 315 k-points, 1,536-point k-mesh for the density of states, spin-polarised): 4.8 min on 16 vCPUs (Intel Xeon)."]}}